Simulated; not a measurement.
{"material": "amorphous BaO on GaN", "family": "amorphous insulators on GaN and silicon carbide", "design": {"channel": "GaN", "host": "Ba", "guest": null, "share": 0.5, "nitrogen": 0}, "what": "one cell of amorphous BaO", "formula": "Ba44O44", "method": "Quenched from the melt with the learned potential PET-MAD, which also gave the vibrations, and relaxed with its cell in r²SCAN (our DFT code). The gap with vibrations is from one snapshot, so its difference from the gap at rest is noisy. A gap is at Γ. It passes over one filled level for every 20 anions, and up to as many empty ones that are spread over fewer than ten atoms. Our DFT code is version 0.2.0, and VASP is version 6.6.1, in our patched build r10. PET-MAD gives forces in two ways, as the gradient of its energy and by a quicker direct prediction, which needn't agree with it. This cell was quenched with the gradient, and the glasses in the method's own check against measurements with the direct forces. The optical permittivity is from r²SCAN in VASP.", "check_against_measurements": {"summary": "Barriers for holes were compared with 18 photoemission values from three groups, mostly of simple oxides on GaN. A change of insulator within one group's values was 0.63 eV off, against 1.03 eV for predicting no change, but among the metal oxides alone it was hardly better than predicting no change. Barriers for electrons failed the same check (1.6 eV off, no better than no change), and oxynitrides, the interface's own dipole and the other properties are unchecked.", "properties": {"barrier for holes": {"bar": "missed, with an error in a change of 0.63 eV, where 0.5 was allowed and predicting no change gives 1.03", "least_change_taken_as_resolved": "0.65 eV"}}, "failed": {"barrier for electrons": "an error in a change of 1.63 eV, against a bar of 0.50 and 1.60 for predicting no change"}}, "known_limit": "Against 12 measured cases on GaN and SiC, ten of this method's conduction edges were within about 0.8 eV, as often high as low. MgO's was about 3 eV too low, and that of an oxide of Al and Ti 1.5 eV too high. So a change in the barrier for electrons between insulators was no better than predicting none.", "caveats": ["By our own rule, a cell is partly crystallised if its cations' strongest Bragg peak is over half a perfect crystal's. Glassy ones have 0.15 to 0.4 of it, and some lie between.", "The hybrid's gaps of these glasses can miss those of real films by about 2 eV either way. Silica's is 9.9 eV against a measured 8.9 (Afanas'ev and Stesmans, 2000), and MgO's barriers on GaN are 2.3 eV for holes and 0.1 for electrons, against a measured 1.2 and 2.8 (Supardan and colleagues, 2019)."], "quench_ps": 13.8, "partly_crystallised": false, "density_g_cm3": 5.391, "optical_permittivity_zz": 3.751, "gap_ev": {"r2scan": 2.621, "hse06": 3.478, "dielectric_dependent_pbe0": 4.335, "dielectric_dependent_pbe0_with_vibrations": 4.117}, "cations": {"Ba": {"anions_around": 4.75, "median_bond_angstrom": 2.651}}, "largest_force_left_ev_angstrom": 0.037, "structure_from_learned_potential": {"lattice_angstrom": [[12.774, 0.0, 0.0], [0.0, 12.774, 0.0], [0.0, 0.0, 12.774]], "sites_fractional": [["Ba", 0.4191, 0.765, 0.6003], ["O", 0.4359, 0.4322, 0.3029], ["O", 0.7029, 0.3875, 0.4751], ["Ba", 0.1754, 0.689, 0.1158], ["O", 0.1184, 0.7675, 0.9272], ["Ba", 0.0349, 0.8386, 0.6568], ["Ba", 0.0903, 0.6035, 0.4717], ["O", 0.6409, 0.081, 0.9516], ["Ba", 0.5959, 0.2391, 0.5622], ["O", 0.1197, 0.2474, 0.112], ["O", 0.1549, 0.2893, 0.4102], ["O", 0.6037, 0.3254, 0.748], ["Ba", 0.6005, 0.7549, 0.2719], ["Ba", 0.5332, 0.1477, 0.128], ["O", 0.0463, 0.7963, 0.4699], ["O", 0.3881, 0.2712, 0.5638], ["O", 0.093, 0.0185, 0.6611], ["Ba", 0.3858, 0.8969, 0.1376], ["Ba", 0.0077, 0.9037, 0.0556], ["Ba", 0.665, 0.8584, 0.5699], ["O", 0.3906, 0.9198, 0.9436], ["Ba", 0.1678, 0.3452, 0.6139], ["Ba", 0.8453, 0.0675, 0.617], ["O", 0.5838, 0.6334, 0.5678], ["Ba", 0.8894, 0.3229, 0.4315], ["O", 0.2872, 0.5872, 0.5264], ["O", 0.226, 0.2183, 0.7727], ["Ba", 0.7414, 0.5846, 0.4572], ["O", 0.3752, 0.6831, 0.1189], ["O", 0.9099, 0.2882, 0.8978], ["O", 0.9072, 0.0509, 0.429], ["Ba", 0.4008, 0.3323, 0.796], ["O", 0.4574, 0.964, 0.6092], ["Ba", 0.2609, 0.1683, 0.9952], ["Ba", 0.7276, 0.0548, 0.331], ["Ba", 0.1668, 0.0831, 0.2342], ["O", 0.6086, 0.3401, 0.0756], ["Ba", 0.1157, 0.3924, 0.9498], ["O", 0.2664, 0.0413, 0.4211], ["Ba", 0.4468, 0.4809, 0.5408], ["O", 0.0966, 0.0458, 0.9646], ["O", 0.5803, 0.945, 0.1967], ["O", 0.3999, 0.5206, 0.7398], ["Ba", 0.7275, 0.553, 0.0276], ["Ba", 0.4716, 0.002, 0.4071], ["O", 0.3151, 0.3642, 0.9753], ["O", 0.831, 0.7552, 0.0025], ["O", 0.344, 0.0999, 0.1694], ["Ba", 0.5247, 0.984, 0.8142], ["Ba", 0.9219, 0.8741, 0.3429], ["O", 0.7117, 0.5766, 0.2441], ["Ba", 0.1171, 0.391, 0.2487], ["Ba", 0.9762, 0.6343, 0.9089], ["Ba", 0.8917, 0.4041, 0.7354], ["O", 0.1586, 0.5942, 0.2918], ["Ba", 0.0418, 0.1507, 0.8024], ["O", 0.8665, 0.0155, 0.1578], ["Ba", 0.4456, 0.4642, 0.0757], ["O", 0.0745, 0.4779, 0.7554], ["O", 0.5646, 0.7976, 0.7899], ["Ba", 0.4326, 0.7093, 0.9111], ["Ba", 0.3551, 0.6097, 0.3191], ["Ba", 0.3575, 0.257, 0.3638], ["O", 0.0442, 0.5367, 0.0606], ["Ba", 0.2163, 0.9126, 0.8489], ["O", 0.5633, 0.1842, 0.3259], ["Ba", 0.7536, 0.761, 0.8182], ["Ba", 0.302, 0.0805, 0.6243], ["Ba", 0.6969, 0.2641, 0.9115], ["O", 0.2427, 0.7961, 0.6905], ["Ba", 0.2286, 0.6063, 0.7281], ["Ba", 0.2229, 0.8472, 0.3963], ["O", 0.9843, 0.2563, 0.615], ["O", 0.6785, 0.0572, 0.5264], ["O", 0.9099, 0.351, 0.233], ["O", 0.7964, 0.562, 0.825], ["Ba", 0.077, 0.1173, 0.4879], ["O", 0.7345, 0.8296, 0.3872], ["O", 0.4275, 0.8047, 0.3806], ["O", 0.5645, 0.5768, 0.9491], ["Ba", 0.6326, 0.3804, 0.2784], ["Ba", 0.7223, 0.9331, 0.0564], ["Ba", 0.9112, 0.547, 0.2264], ["O", 0.9278, 0.511, 0.4225], ["Ba", 0.9256, 0.2094, 0.0927], ["O", 0.8314, 0.8806, 0.6774], ["O", 0.1497, 0.8837, 0.2105], ["Ba", 0.6085, 0.5325, 0.7509]]}, "structure_after_r2scan": {"lattice_angstrom": [[13.155, -0.089, 0.425], [-0.089, 12.685, -0.056], [0.425, -0.056, 12.468]], "sites_fractional": [["Ba", 0.4312, 0.7587, 0.6125], ["O", 0.4431, 0.4434, 0.3062], ["O", 0.7015, 0.3837, 0.4749], ["Ba", 0.1695, 0.6957, 0.1146], ["O", 0.1341, 0.7486, 0.9031], ["Ba", 0.0222, 0.845, 0.6735], ["Ba", 0.0839, 0.6089, 0.4826], ["O", 0.6414, 0.0764, 0.9533], ["Ba", 0.5874, 0.2373, 0.5597], ["O", 0.1133, 0.2324, 0.0946], ["O", 0.1601, 0.2746, 0.3915], ["O", 0.5823, 0.3288, 0.7517], ["Ba", 0.6003, 0.7459, 0.2864], ["Ba", 0.5371, 0.1391, 0.1326], ["O", 0.0342, 0.8039, 0.4809], ["O", 0.3858, 0.2861, 0.5616], ["O", 0.1124, 0.017, 0.6549], ["Ba", 0.3859, 0.8925, 0.1387], ["Ba", 0.0086, 0.9142, 0.0445], ["Ba", 0.6782, 0.8506, 0.5761], ["O", 0.3898, 0.9083, 0.9391], ["Ba", 0.1743, 0.3571, 0.5932], ["Ba", 0.8326, 0.0764, 0.6271], ["O", 0.5895, 0.6399, 0.5557], ["Ba", 0.887, 0.3168, 0.435], ["O", 0.2643, 0.5311, 0.5362], ["O", 0.217, 0.2465, 0.777], ["Ba", 0.7477, 0.5791, 0.4553], ["O", 0.3634, 0.6752, 0.1225], ["O", 0.8989, 0.2851, 0.8945], ["O", 0.9015, 0.0565, 0.4335], ["Ba", 0.3896, 0.3592, 0.7905], ["O", 0.4338, 0.9632, 0.6267], ["Ba", 0.2627, 0.1645, 0.9821], ["Ba", 0.7326, 0.0474, 0.3369], ["Ba", 0.1755, 0.08, 0.2375], ["O", 0.6214, 0.346, 0.0734], ["Ba", 0.1228, 0.393, 0.9407], ["O", 0.2837, 0.0526, 0.4239], ["Ba", 0.447, 0.484, 0.5298], ["O", 0.1208, 0.028, 0.9284], ["O", 0.5688, 0.9348, 0.2006], ["O", 0.4101, 0.5588, 0.7482], ["Ba", 0.7282, 0.524, 0.0305], ["Ba", 0.476, 0.9927, 0.4155], ["O", 0.3123, 0.374, 0.9839], ["O", 0.8558, 0.7827, 0.9928], ["O", 0.348, 0.1038, 0.1564], ["Ba", 0.527, 0.9831, 0.8107], ["Ba", 0.936, 0.8781, 0.3399], ["O", 0.7204, 0.5714, 0.2449], ["Ba", 0.125, 0.385, 0.2341], ["Ba", 0.9755, 0.6356, 0.9099], ["Ba", 0.9022, 0.4068, 0.7305], ["O", 0.1455, 0.5902, 0.2907], ["Ba", 0.0447, 0.1533, 0.7992], ["O", 0.8602, 0.026, 0.1524], ["Ba", 0.4477, 0.4679, 0.0818], ["O", 0.0729, 0.4836, 0.7539], ["O", 0.5708, 0.7972, 0.7774], ["Ba", 0.4391, 0.7011, 0.9114], ["Ba", 0.3359, 0.6121, 0.3228], ["Ba", 0.359, 0.2531, 0.3574], ["O", 0.0418, 0.5393, 0.0614], ["Ba", 0.2326, 0.8994, 0.8249], ["O", 0.5606, 0.1797, 0.3361], ["Ba", 0.7509, 0.7577, 0.832], ["Ba", 0.3009, 0.1028, 0.6273], ["Ba", 0.6936, 0.2584, 0.8995], ["O", 0.2237, 0.7796, 0.6404], ["Ba", 0.2231, 0.6111, 0.736], ["Ba", 0.2241, 0.8602, 0.4563], ["O", 0.9766, 0.2439, 0.6134], ["O", 0.6705, 0.0541, 0.5443], ["O", 0.9233, 0.3564, 0.2381], ["O", 0.7982, 0.5631, 0.821], ["Ba", 0.0721, 0.1162, 0.489], ["O", 0.7351, 0.8406, 0.3775], ["O", 0.4176, 0.7904, 0.3975], ["O", 0.577, 0.5825, 0.9562], ["Ba", 0.6306, 0.379, 0.2821], ["Ba", 0.7259, 0.9336, 0.0596], ["Ba", 0.9231, 0.5497, 0.2342], ["O", 0.9299, 0.506, 0.4487], ["Ba", 0.9199, 0.2173, 0.0926], ["O", 0.8283, 0.8862, 0.6894], ["O", 0.1212, 0.8891, 0.2075], ["Ba", 0.6143, 0.5338, 0.7457]]}, "run_times": ["r²SCAN and HSE06 on the channel's crystal in our DFT code (4 atoms): 11 s on 16 vCPUs (Intel Xeon).", "melt and quench of the insulator on the channel with PET-MAD, 10 runs (271 atoms): 579 to 2,046 s each on 16 vCPUs (AMD EPYC, Intel Xeon).", "r²SCAN relaxation of the stack in our DFT code, 10 runs (361 atoms): 545 to 1,443 s each on 16 vCPUs (AMD EPYC, Intel Xeon).", "melt, quench and vibrations of the glass with PET-MAD, on its energy's gradient, 6 runs (88 atoms): 2,094 to 2,319 s each on 4 vCPUs (AMD EPYC).", "r²SCAN relaxation of the glass in our DFT code, 6 runs (88 atoms): 248 to 737 s each on 16 vCPUs (AMD EPYC).", "levels of the glass in our DFT code, once with HSE06 and twice with dielectric-dependent PBE0, 6 runs (88 atoms): 301 to 802 s each on 16 vCPUs (AMD EPYC, Intel Xeon)."]}